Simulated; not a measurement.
{"formula": "C3H5NO", "space_group": "P2_1/c", "property": "electric field gradients and quadrupole couplings", "method": {"name": "r²SCAN+rVV10", "program": "dft", "known_error": "In our tests on 74 crystals, 83 quadrupole couplings of various elements lay typically 10% from the measured ones, and within 25% four times in five, though small ones can be far off."}, "notes": ["The gradients are for atoms at rest. Vzz is the tensor's principal value of largest size. A coupling is the size of eQVzz/h, for the isotope's tabulated quadrupole moment Q (Stone, IAEA, INDC(NDS)-0833, 2021). A site's number counts its element's sites in the structure's order.", "Our tests had no ²H, and no ¹⁴N in a molecule. Where water or a CH₃, NH₃ or NH₄ group turns, a measured coupling is an average, and can be far smaller.", "The remaining notes are on the crystal's structure and ground state.", "In a crystal of molecules, the gap in r²SCAN+rVV10 was typically 35 to 45% narrower than by G₀W₀ in our tests."], "caution": "The crystal's structure or ground state is in some doubt; see the notes after the results.", "structure": {"cell": {"a": 8.14, "b": 5.559, "c": 9.705, "beta": 122.32}, "sites": [["C", "4e", 0.1409, 0.1566, 0.3809], ["C", "4e", 0.2135, 0.5151, 0.9937], ["C", "4e", 0.3258, 0.7187, 0.9867], ["H", "4e", 0.0578, 0.1948, 0.8851], ["H", "4e", 0.1641, 0.1527, 0.2807], ["H", "4e", 0.1939, 0.512, 0.096], ["H", "4e", 0.3776, 0.6509, 0.7045], ["H", "4e", 0.4826, 0.4872, 0.6146], ["O", "4e", 0.3475, 0.7524, 0.3698], ["N", "4e", 0.4011, 0.629, 0.6123]], "relaxed_in": "r²SCAN+rVV10", "starting_structure": "a measured one from the Crystallography Open Database"}, "values": {"sites": {"C1": {"Vzz_1e21_V_per_m2": 3.91, "asymmetry": 0.27}, "C2": {"Vzz_1e21_V_per_m2": 2.52, "asymmetry": 0.73}, "C3": {"Vzz_1e21_V_per_m2": 3.72, "asymmetry": 0.4}, "H1": {"Vzz_1e21_V_per_m2": 2.94, "asymmetry": 0.03, "isotope": "2H", "quadrupole_coupling_size_MHz": 0.203, "highest_NQR_line_MHz": 0.154}, "H2": {"Vzz_1e21_V_per_m2": 2.88, "asymmetry": 0.01, "isotope": "2H", "quadrupole_coupling_size_MHz": 0.199, "highest_NQR_line_MHz": 0.15}, "H3": {"Vzz_1e21_V_per_m2": 2.79, "asymmetry": 0.07, "isotope": "2H", "quadrupole_coupling_size_MHz": 0.193, "highest_NQR_line_MHz": 0.148}, "H4": {"Vzz_1e21_V_per_m2": 3.14, "asymmetry": 0.17, "isotope": "2H", "quadrupole_coupling_size_MHz": 0.217, "highest_NQR_line_MHz": 0.172}, "H5": {"Vzz_1e21_V_per_m2": 2.96, "asymmetry": 0.19, "isotope": "2H", "quadrupole_coupling_size_MHz": 0.204, "highest_NQR_line_MHz": 0.163}, "O": {"Vzz_1e21_V_per_m2": -13.0, "asymmetry": 0.65, "isotope": "17O", "quadrupole_coupling_size_MHz": 8.07, "highest_NQR_line_MHz": 2.26}, "N": {"Vzz_1e21_V_per_m2": -5.33, "asymmetry": 0.39, "Vzz_axis": "at 89° to the line to its nearest atom, an H", "isotope": "14N", "quadrupole_coupling_size_MHz": 2.64, "highest_NQR_line_MHz": 2.24}}}, "ground_state": {"method": "r²SCAN+rVV10", "program": "dft", "energy_above_hull_meV_per_atom": 173, "magnetic_order": "none"}, "notes_on_the_results": {"notes": ["By Löwdin's projections, N's p orbital along the axis of Vzz holds 1.60 electrons, and the two across it 1.31 each on average. These counts move charge from anions to cations, so they compare only between sites with like neighbours, and to about 0.03 electron. In our tests such counts followed large changes of a gradient, but not always those of about 10%.", "The remaining notes are on the crystal's structure and ground state.", "Its volume ends 7% smaller than in the measured structure from which it began. The calculation leaves out thermal and zero-point expansion.", "Another structure of this formula, a measured one (COD 4500780) in space group P-1, made of separate C₆H₁₀O₂N₂ molecules, lies 58 meV per atom below the crystal."]}, "run_times": {"this_property": ["r²SCAN+rVV10 single point with electric field gradients (40 atoms, 120 k-points): 6 s on 16 vCPUs (AMD EPYC).", "r²SCAN+rVV10 single point (40 atoms, 120 k-points): 20 s on 16 vCPUs (Intel Xeon).", "Together these used 6.9 vCPU-minutes."]}}